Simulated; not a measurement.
{"formula": "LaY2Mg2", "space_group": "Cmcm", "property": "plasma frequency and Fermi velocity", "method": {"name": "r²SCAN", "program": "The DFT code and BoltzTraP2 26.3.1", "known_error": "In our tests on 28 metals, its plasma frequencies missed the measured ones by 13% in the median and were mostly too high, most of all in the magnets Fe and FeSn, at 1.7 and 2.6 times the measured."}, "notes": ["BoltzTraP2 interpolated the bands from 685 irreducible k-points. The sums over the Fermi surface are at 300 K, without spin–orbit coupling. The plasma frequency is Drude's, unscreened. All electrons are taken to have one mean free path λ, which isn't calculated. Correlations that make electrons heavier are left out.", "These are the figures of the magnetic order that is given, and can change much with that order."], "structure": {"cell": {"a": 3.803, "b": 28.354, "c": 5.616}, "sites": [["La", "4c", 0, 0.1505, 0.25], ["Y", "4c", 0, 0.7648, 0.25], ["Y", "4c", 0, 0.954, 0.25], ["Mg", "4c", 0, 0.3602, 0.25], ["Mg", "4c", 0, 0.5493, 0.25]], "relaxed_in": "r²SCAN", "starting_structure": "a calculated one from the Alexandria database"}, "values": {"plasma_frequency_eV": 1.85, "rms_fermi_velocity_1e5_m_per_s": 2.05, "resistivity_times_mean_free_path_1e-16_ohm_m2": 32.6, "lowest_plasma_frequency_eV": 0.97, "highest_plasma_frequency_eV": 2.43, "resistivity_times_mean_free_path_along_best_axis_1e-16_ohm_m2": 19.6, "resistivity_times_mean_free_path_along_worst_axis_1e-16_ohm_m2": 94.1}, "ground_state": {"method": "r²SCAN", "program": "dft", "energy_above_hull_meV_per_atom": 23, "magnetic_order": "antiferromagnetic"}, "notes_on_the_results": {"notes": ["The plasma frequency is 2.43 eV along a, 1.86 along c and 0.97 along b, with a root mean square of 1.85. On their own k-mesh, these sums have 0.95 states per eV and atom at the Fermi level.", "The resistivity times λ is 19.6 × 10⁻¹⁶ Ω m² along a, 32.7 along c and 94.1 along b, with a harmonic mean of 32.6.", "The remaining notes are on the crystal's structure and ground state.", "Each spin is spread over several atoms or lies between them. The spin density's absolute value adds up to 1.00 μB per formula unit, and the moments within atomic spheres, without their signs, to 0.34. The state that counts as parallel spins has a net moment of 0.63 μB per formula unit. DFT often gives a metal weak moments that the real one lacks, so this one's may not be real."]}, "run_times": {"this_property": ["r²SCAN single point with band energies, 8 runs (20 atoms, 225 k-points, spin-polarised): from 1.7 min (bands at 48 k-points) to 11 min (bands at 342 k-points) on 16 vCPUs (Intel Xeon), summing to 42 min.", "BoltzTraP2, band interpolation and Boltzmann transport, 4 runs (20 atoms, 28 bands): from 6 s (111 irreducible k-points) to 8 s (48 irreducible k-points) on 4 vCPUs, summing to 27 s.", "Together these used 11 vCPU-hours."]}}